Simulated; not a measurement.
{"formula": "Ni4PtGa", "space_group": "Imma", "property": "Bader charges", "method": {"name": "r²SCAN, with Bader's analysis of the density", "program": "our DFT code", "known_error": "In our tests on over 100 crystals, our DFT code's and VASP's mean charges of an element differed by 0.01 e in the median, and by about 0.3 e at most, in perchlorates, where our DFT code's match a calculation with all the electrons."}, "notes": ["Sites are numbered by element in the order of the structure's list, and are given only where an element's atoms differ by 0.05 e or more.", "A Bader charge is not an oxidation state: in a salt it's usually smaller, and in an alloy it also counts how the atoms share the space.", "Our own script averages the atoms' charges, and gives any maximum of the density on a bond between two like atoms of a non-metal or metalloid to those atoms.", "Electrons between the atoms, as in an electride, count as an atom's unless the density has a maximum there.", "The values leave out spin–orbit coupling.", "The remaining notes are on the crystal's structure and ground state.", "r²SCAN can give a metal moments that are too large, or that the real one lacks, and can choose the wrong order."], "values": {"mean_charges_e": {"Ni": 0.03, "Pt": -0.52, "Ga": 0.42}, "charges_of_unlike_sites_e": {"Ni1": -0.11, "Ni2": 0.17}, "mean_basin_volumes_Å3": {"Ni": 10.9, "Pt": 16.4, "Ga": 11.6}}, "structure": {"cell": {"a": 4.184, "b": 15.613, "c": 4.388}, "sites": [["Ni", "8h", 0, 0.0837, 0.446], ["Ni", "8h", 0, 0.1618, 0.9318], ["Pt", "4e", 0, 0.25, 0.4451], ["Ga", "4a", 0, 0, 0]], "relaxed_in": "r²SCAN", "starting_structure": "a calculated one from the Alexandria database"}, "ground_state": {"method": "r²SCAN", "program": "our DFT code", "energy_above_hull_meV_per_atom": 115, "magnetic_order": "ferromagnetic"}, "run_times": {"this_property": ["Our DFT code, r²SCAN single point with Bader charges (12 atoms, 720 k-points, spin-polarised): 96 s on 16 vCPUs (Intel Xeon)."]}}